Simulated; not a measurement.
{"material": "SrSi on β-Ga₂O₃(100)", "family": "contacts to zinc oxide and gallium oxide", "design": {"semiconductor": "beta-Ga2O3", "face": "(100)", "contact": "SrSi"}, "name": "SrSi on β-Ga₂O₃(100)", "semiconductor": "beta-Ga2O3", "semiconductor_face": "(100)", "contact": "SrSi", "contact_structure": "relaxed from COD 1538529", "contact_space_group": "Cmcm", "spin": "none, so any magnetic order is left out", "terminating_element": null, "segregated_element": null, "method": "Periodic cells of alternating semiconductor and contact, each with two interfaces and its own orientation of the contact, which takes the strain. The learned potential PET-MAD chose each cell's endings and arrangement. The DFT code then relaxed all but the semiconductor's middle in r²SCAN (PAW, 480 eV). A barrier joins r²SCAN's Fermi level to the bulk's HSE06 band edges through the electrostatic potential in that middle. It and the interface energy are means of the cell's two interfaces. The interface energy is against the bulk semiconductor and the strained contact, whose strain energy is the learned potential's, at the chemical potentials given, which are in the middle of any range that is left free, and against the pure element for any added atoms. That with no reservoir has each cell at the potentials that favour it least, of those that the two crystals allow. A relaxation has settled once its forces are under 0.12 eV/Å and the next step promises under 0.03 eV, or once they are under 0.35 eV/Å and two steps have gained under 0.03 eV.", "check_against_measurements": {"summary": "This method failed its comparison with measurements on such contacts. Against published electron barriers of 28 contacts on ZnO and β-Ga₂O₃, it was 0.57 eV off (root mean square), and 0.28 eV too low on average. The difference between two contacts was 0.75 eV off, which is worse than the 0.25 eV of predicting none, as it makes barriers vary with the metal far more than measured ones do. Compounds and interface energies are unchecked. That comparison came before the search was made to favour stoichiometric faces, and a rerun of most of its cases was still worse than predicting none. The calculated gaps of ZnO and β-Ga₂O₃ are only 2.50 and 4.19 eV, against a measured 3.35 (as quoted in Allen's thesis, University of Canterbury, 2008) and 4.88 (as quoted by Mock et al., Physical Review B 96, 245205, 2017), so hole barriers are probably too low. So these values are this method's, and aren't known to be a real contact's.", "properties": {}}, "notes": ["every interface is clean and at 0 K; the search lets the outer 3 to 4 Å of each crystal mix, which for a reactive metal can take up most or all of the contact, as that may be only 11 Å thick", "the search is short and can miss the lowest arrangement, and the barriers have no image lowering or band bending", "the k-mesh is shifted to leave out the zone's centre, so states at a band's very edge aren't sampled; a negative barrier means that the Fermi level lies in the band, and its size is rough", "in choosing the cells, any more or less O than a stoichiometric face has was priced at whichever end of the semiconductor's range of chemical potentials favours it least"], "caution": "Some of these results are doubtful; see the notes after them.", "electron_barrier_eV": -0.09, "hole_barrier_eV": 4.28, "hse06_band_gap_eV": 4.19, "interface_energy_J_per_m2": -3.31, "interface_energy_with_no_reservoir_J_per_m2": -1.02, "values_are": "means over the cells", "cells_without_a_result": 0, "barrier_standard_error_eV": 0.28, "barrier_standard_error_is": "from the difference between a cell's two interfaces", "chemical_potentials_against_the_elements_eV": {"Ga": -2.61, "O": -1.74, "Sr": -0.55, "Si": -0.55}, "cells": [{"contact_face": "(110)", "contact_strains_percent": [-0.1, -5.6], "area_angstrom2": 70.6, "formula": "Ga68O112Si19Sr24", "electron_barrier_eV": -0.09, "hole_barrier_eV": 4.28, "interface_energy_J_per_m2": -3.31, "rough_electron_barriers_at_the_semiconductors_upper_and_lower_faces_from_the_field_in_its_middle_eV": [-0.37, 0.19], "k_mesh": [6, 2, 1], "largest_force_eV_per_angstrom": 0.092, "relaxation_settled": true, "thickest_mixed_layer_angstrom": 2.1, "contact_atoms": 43, "contact_atoms_over_3.6_angstrom_from_the_semiconductors": 24, "structure_from_the_learned_potential": {"lattice_angstrom": [[0.0, 5.808, 0.0], [-12.153, 0.0, 0.0], [1.08, -1.973, 43.708]], "species": ["Si", "Si", "Si", "Si", "Si", "Si", "Sr", "Sr", "O", "Sr", "O", "O", "Sr", "Sr", "O", "O", "Sr", "O", "Ga", "Ga", "O", "O", "Ga", "O", "O", "O", "O", "Ga", "O", "O", "O", "O", "O", "Ga", "Ga", "Ga", "Ga", "Ga", "Ga", "Ga", "O", "O", "O", "O", "O", "O", "O", "O", "Ga", "Ga", "Ga", "Ga", "Ga", "Ga", "Ga", "Ga", "O", "O", "O", "O", "O", "O", "O", "O", "O", "O", "O", "O", "O", "O", "O", "O", "Ga", "Ga", "Ga", "Ga", "Ga", "Ga", "Ga", "Ga", "O", "O", "O", "O", "O", "O", "O", "O", "Ga", "Ga", "Ga", "Ga", "Ga", "Ga", "Ga", "Ga", "O", "O", "O", "O", "O", "O", "O", "O", "O", "O", "O", "O", "O", "O", "O", "O", "Ga", "Ga", "Ga", "Ga", "Ga", "Ga", "Ga", "Ga", "O", "O", "O", "O", "O", "O", "O", "O", "Ga", "Ga", "Ga", "Ga", "Ga", "Ga", "Ga", "Ga", "O", "O", "O", "O", "O", "O", "O", "O", "O", "O", "O", "O", "O", "O", "O", "Ga", "Ga", "O", "Ga", "Ga", "Ga", "Ga", "Ga", "Ga", "O", "O", "O", "O", "O", "O", "O", "O", "Ga", "Ga", "Ga", "Ga", "Ga", "Ga", "Ga", "O", "Ga", "O", "O", "O", "O", "O", "O", "O", "Si", "O", "O", "Ga", "O", "O", "Sr", "O", "Sr", "Sr", "O", "O", "Sr", "Sr", "Sr", "Si", "Si", "Si", "Si", "Si", "Si", "Sr", "Sr", "Sr", "Sr", "Sr", "Sr", "Si", "Si", "Si", "Si", "Si", "Si", "Sr", "Sr", "Sr", "Sr", "Sr", "Sr"], "cartesian_positions_angstrom": [[-8.23, 5.572, -17.901], [-4.142, 5.523, -17.839], [-0.097, 5.669, -17.83], [-2.091, 4.341, -17.316], [-6.226, 4.315, -17.26], [-10.25, 4.595, -16.957], [-6.135, 1.372, -15.921], [-2.079, 1.429, -15.804], [-10.27, 4.477, -15.275], [-10.254, 1.884, -15.078], [-4.15, 2.063, -14.893], [-8.12, 1.048, -14.616], [-4.046, 4.474, -14.148], [-7.815, 4.563, -14.055], [-0.272, 2.204, -13.948], [-2.024, 5.767, -13.708], [0.082, 4.514, -13.444], [-5.848, 0.308, -13.412], [-4.647, 1.702, -13.108], [-7.517, 1.67, -13.002], [-9.067, 2.839, -12.914], [-6.094, 2.978, -12.936], [-1.566, 1.496, -12.871], [-2.983, 2.702, -12.693], [-10.782, 4.288, -11.093], [-7.591, 1.566, -11.099], [-4.595, 1.658, -11.063], [-9.214, 2.994, -11.022], [-1.296, 1.452, -11.02], [-7.652, 4.298, -11.044], [-4.533, 4.338, -11.02], [-10.693, 1.641, -10.987], [-1.401, 4.125, -10.962], [-6.098, 3.141, -10.918], [-3.084, 3.088, -10.826], [-12.093, 2.862, -10.573], [-10.635, 0.046, -10.035], [-4.569, 0.105, -10.039], [-7.602, 0.028, -10.023], [-1.469, 5.706, -9.956], [-3.027, 0.055, -9.042], [-9.125, 0.062, -9.022], [-6.08, 0.084, -9.022], [-9.143, 2.925, -9.02], [-6.084, 2.92, -9.007], [-12.118, 0.018, -8.954], [-3.027, 2.878, -8.944], [-0.001, 2.884, -8.751], [-7.616, 2.928, -7.95], [-4.588, 2.931, -7.902], [-10.56, 2.922, -7.807], [-1.566, 2.916, -7.773], [-6.088, 5.753, -7.055], [-9.097, 5.753, -7.038], [-3.058, 5.759, -7.037], [-12.134, 5.724, -7.01], [-7.592, 4.532, -7.064], [-4.563, 4.543, -7.054], [-1.543, 4.555, -7.003], [-10.601, 4.534, -6.967], [-7.597, 1.362, -6.941], [-4.56, 1.354, -6.934], [-10.609, 1.328, -6.884], [-1.54, 1.319, -6.881], [-3.06, 0.152, -5.068], [-0.001, 0.152, -5.064], [-9.091, 0.154, -5.066], [-6.078, 0.15, -5.088], [-3.038, 2.77, -4.931], [0.0, 2.77, -4.931], [-9.115, 2.77, -4.931], [-6.076, 2.77, -4.931], [-1.519, 1.561, -4.864], [-10.634, 1.561, -4.864], [-7.596, 1.561, -4.864], [-4.557, 1.561, -4.864], [-3.038, 4.38, -4.054], [0.0, 4.38, -4.054], [-9.115, 4.38, -4.054], [-6.076, 4.38, -4.054], [-1.519, 4.423, -3.02], [-10.634, 4.423, -3.02], [-7.596, 4.423, -3.02], [-4.557, 4.423, -3.02], [-1.519, 1.426, -2.931], [-10.634, 1.426, -2.931], [-7.596, 1.426, -2.931], [-4.557, 1.426, -2.931], [0.0, 1.469, -1.897], [-9.115, 1.469, -1.897], [-6.076, 1.469, -1.897], [-3.038, 1.469, -1.897], [-1.519, 4.288, -1.087], [-10.634, 4.288, -1.087], [-7.596, 4.288, -1.087], [-4.557, 4.288, -1.087], [0.0, 3.079, -1.02], [-9.115, 3.079, -1.02], [-6.076, 3.079, -1.02], [-3.038, 3.079, -1.02], [0.0, 5.69, -0.913], [-9.115, 5.69, -0.913], [-6.076, 5.69, -0.913], [-3.038, 5.69, -0.913], [-1.519, 4.504, 0.913], [-10.634, 4.504, 0.913], [-7.596, 4.504, 0.913], [-4.557, 4.504, 0.913], [-1.519, 1.308, 1.02], [-10.634, 1.308, 1.02], [-7.596, 1.308, 1.02], [-4.557, 1.308, 1.02], [0.0, 0.099, 1.087], [-9.115, 0.099, 1.087], [-6.076, 0.099, 1.087], [-3.038, 0.099, 1.087], [-1.519, 2.918, 1.897], [-10.634, 2.918, 1.897], [-7.596, 2.918, 1.897], [-4.557, 2.918, 1.897], [0.0, 2.961, 2.931], [-9.115, 2.961, 2.931], [-6.076, 2.961, 2.931], [-3.038, 2.961, 2.931], [0.0, 5.772, 3.02], [-9.115, 5.772, 3.02], [-6.076, 5.772, 3.02], [-3.038, 5.772, 3.02], [-10.634, 0.006, 4.054], [-7.596, 0.006, 4.054], [-4.557, 0.006, 4.054], [-1.519, 0.006, 4.054], [0.0, 2.826, 4.864], [-9.115, 2.826, 4.864], [-6.076, 2.826, 4.864], [-3.038, 2.826, 4.864], [-10.634, 1.616, 4.931], [-7.596, 1.616, 4.931], [-4.557, 1.616, 4.931], [-1.519, 1.616, 4.931], [-10.612, 4.237, 5.1], [-7.614, 4.237, 5.1], [-4.579, 4.234, 5.074], [-1.499, 4.234, 5.076], [-3.044, 3.072, 6.88], [-6.091, 3.049, 6.923], [-12.134, 3.043, 6.928], [-9.11, 3.017, 6.992], [-3.047, 5.64, 6.968], [-12.134, 5.631, 7.066], [-6.093, 5.629, 7.075], [-1.516, 4.449, 7.025], [-4.564, 4.443, 7.027], [-9.11, 5.641, 7.116], [-10.62, 4.425, 7.064], [-7.61, 4.425, 7.064], [-3.039, 1.461, 7.736], [-6.119, 1.463, 7.839], [-12.103, 1.458, 7.856], [-9.121, 1.443, 7.974], [-1.539, 1.494, 8.825], [-4.546, 1.515, 8.836], [-1.57, 4.346, 9.007], [-7.56, 1.453, 9.022], [-10.661, 1.43, 9.041], [-4.527, 4.344, 9.038], [-10.643, 4.313, 9.074], [-7.568, 4.309, 9.092], [-0.047, 4.446, 9.989], [-6.036, 4.512, 10.02], [-9.114, 4.186, 10.076], [-3.033, 4.362, 10.095], [-1.571, 1.484, 10.668], [-4.457, 1.486, 10.672], [-7.693, 1.276, 10.926], [-9.11, 2.608, 11.006], [-10.586, 1.262, 10.976], [-0.158, 0.192, 11.028], [-5.939, 0.28, 11.033], [-3.036, 2.726, 11.034], [-0.182, 2.88, 11.057], [-3.041, 0.167, 11.093], [-9.088, 5.756, 11.123], [-5.87, 2.999, 11.215], [-6.353, 2.898, 12.818], [-7.304, 1.568, 12.873], [-10.817, 1.405, 12.884], [-11.837, 2.931, 12.868], [-7.08, 4.209, 13.386], [-11.033, 4.323, 13.654], [-9.103, 5.681, 13.728], [-5.094, 2.581, 13.802], [-5.288, 0.064, 13.843], [-0.739, 0.087, 13.876], [-1.048, 2.53, 14.036], [-3.073, -0.032, 14.961], [-3.062, 2.976, 15.175], [-7.065, 3.049, 15.689], [-11.295, 3.056, 15.727], [-3.072, 0.1, 16.677], [-7.088, 0.132, 16.903], [-11.2, 0.141, 17.005], [-9.141, 4.65, 17.409], [-5.045, 4.627, 17.459], [-1.114, 4.654, 17.511], [-9.148, 1.717, 18.86], [-1.095, 1.718, 18.825], [-5.044, 1.704, 18.793], [-11.196, 4.782, 20.017], [-3.078, 4.737, 20.11], [-7.097, 4.774, 19.988], [-11.176, 1.868, 21.422], [-3.076, 1.841, 21.415], [-7.111, 1.861, 21.398], [-9.142, 0.588, 21.963], [-1.032, 0.576, 21.962], [-5.11, 0.56, 21.957], [-9.147, 3.508, 23.283], [-1.024, 3.486, 23.341], [-5.124, 3.46, 23.368], [-11.126, 0.772, 24.626], [-3.058, 0.702, 24.554], [-7.173, 0.716, 24.6]]}, "structure_relaxed_in_r2scan": {"lattice_angstrom": [[0.0, 5.808, 0.0], [-12.153, 0.0, 0.0], [1.078, -1.962, 43.73]], "species": ["Si", "Si", "Si", "Si", "Si", "Si", "Sr", "Sr", "O", "Sr", "O", "O", "Sr", "Sr", "O", "O", "Sr", "O", "Ga", "Ga", "O", "O", "Ga", "O", "O", "O", "O", "Ga", "O", "O", "O", "O", "O", "Ga", "Ga", "Ga", "Ga", "Ga", "Ga", "Ga", "O", "O", "O", "O", "O", "O", "O", "O", "Ga", "Ga", "Ga", "Ga", "Ga", "Ga", "Ga", "Ga", "O", "O", "O", "O", "O", "O", "O", "O", "O", "O", "O", "O", "O", "O", "O", "O", "Ga", "Ga", "Ga", "Ga", "Ga", "Ga", "Ga", "Ga", "O", "O", "O", "O", "O", "O", "O", "O", "Ga", "Ga", "Ga", "Ga", "Ga", "Ga", "Ga", "Ga", "O", "O", "O", "O", "O", "O", "O", "O", "O", "O", "O", "O", "O", "O", "O", "O", "Ga", "Ga", "Ga", "Ga", "Ga", "Ga", "Ga", "Ga", "O", "O", "O", "O", "O", "O", "O", "O", "Ga", "Ga", "Ga", "Ga", "Ga", "Ga", "Ga", "Ga", "O", "O", "O", "O", "O", "O", "O", "O", "O", "O", "O", "O", "O", "O", "O", "Ga", "Ga", "O", "Ga", "Ga", "Ga", "Ga", "Ga", "Ga", "O", "O", "O", "O", "O", "O", "O", "O", "Ga", "Ga", "Ga", "Ga", "Ga", "Ga", "Ga", "O", "Ga", "O", "O", "O", "O", "O", "O", "O", "Si", "O", "O", "Ga", "O", "O", "Sr", "O", "Sr", "Sr", "O", "O", "Sr", "Sr", "Sr", "Si", "Si", "Si", "Si", "Si", "Si", "Sr", "Sr", "Sr", "Sr", "Sr", "Sr", "Si", "Si", "Si", "Si", "Si", "Si", "Sr", "Sr", "Sr", "Sr", "Sr", "Sr"], "cartesian_positions_angstrom": [[-8.235, 5.618, -17.872], [-4.138, 5.514, -17.849], [-0.07, 5.688, -17.762], [-2.103, 4.312, -17.275], [-6.201, 4.304, -17.262], [-10.233, 4.474, -17.0], [-6.172, 1.385, -15.975], [-2.113, 1.42, -15.854], [-10.246, 4.407, -15.292], [-10.279, 1.76, -15.249], [-4.186, 2.003, -14.881], [-8.131, 1.054, -14.598], [-4.095, 4.457, -14.279], [-7.865, 4.52, -14.22], [-0.264, 2.129, -13.959], [-2.108, 5.758, -13.665], [0.002, 4.485, -13.703], [-5.883, 0.3, -13.344], [-4.653, 1.681, -13.112], [-7.502, 1.639, -12.991], [-9.011, 2.851, -12.88], [-6.082, 2.973, -12.893], [-1.589, 1.487, -12.888], [-2.992, 2.717, -12.7], [-10.768, 4.298, -11.058], [-7.579, 1.567, -11.059], [-4.572, 1.663, -11.022], [-9.198, 3.01, -11.035], [-1.307, 1.478, -11.013], [-7.644, 4.284, -10.943], [-4.533, 4.328, -10.941], [-10.682, 1.669, -10.934], [-1.412, 4.133, -10.921], [-6.095, 3.142, -10.921], [-3.081, 3.085, -10.841], [-12.088, 2.898, -10.59], [-10.635, 0.059, -10.033], [-4.562, 0.112, -10.021], [-7.597, 0.043, -9.999], [-1.468, 5.732, -9.969], [-3.015, 0.066, -9.007], [-9.129, 0.071, -8.986], [-6.071, 0.096, -8.979], [-9.139, 2.929, -8.974], [-6.08, 2.925, -8.972], [-12.122, 0.024, -8.934], [-3.023, 2.889, -8.922], [0.002, 2.89, -8.746], [-7.61, 2.936, -7.942], [-4.579, 2.936, -7.904], [-10.566, 2.926, -7.81], [-1.559, 2.924, -7.786], [-6.082, 5.752, -7.051], [-9.101, 5.75, -7.042], [-3.05, 5.757, -7.043], [-12.136, 5.726, -7.014], [-7.592, 4.533, -7.015], [-4.558, 4.54, -7.01], [-1.537, 4.548, -6.956], [-10.607, 4.531, -6.929], [-7.598, 1.363, -6.901], [-4.554, 1.357, -6.896], [-10.615, 1.331, -6.854], [-1.536, 1.328, -6.855], [-3.056, 0.16, -5.04], [-0.001, 0.159, -5.037], [-9.094, 0.161, -5.039], [-6.076, 0.157, -5.056], [-3.038, 2.77, -4.931], [0.0, 2.77, -4.931], [-9.115, 2.77, -4.931], [-6.076, 2.77, -4.931], [-1.519, 1.561, -4.864], [-10.634, 1.561, -4.864], [-7.596, 1.561, -4.864], [-4.557, 1.561, -4.864], [-3.038, 4.38, -4.054], [0.0, 4.38, -4.054], [-9.115, 4.38, -4.054], [-6.076, 4.38, -4.054], [-1.519, 4.423, -3.02], [-10.634, 4.423, -3.02], [-7.596, 4.423, -3.02], [-4.557, 4.423, -3.02], [-1.519, 1.426, -2.931], [-10.634, 1.426, -2.931], [-7.596, 1.426, -2.931], [-4.557, 1.426, -2.931], [0.0, 1.469, -1.897], [-9.115, 1.469, -1.897], [-6.076, 1.469, -1.897], [-3.038, 1.469, -1.897], [-1.519, 4.288, -1.087], [-10.634, 4.288, -1.087], [-7.596, 4.288, -1.087], [-4.557, 4.288, -1.087], [0.0, 3.079, -1.02], [-9.115, 3.079, -1.02], [-6.076, 3.079, -1.02], [-3.038, 3.079, -1.02], [0.0, 5.69, -0.913], [-9.115, 5.69, -0.913], [-6.076, 5.69, -0.913], [-3.038, 5.69, -0.913], [-1.519, 4.504, 0.913], [-10.634, 4.504, 0.913], [-7.596, 4.504, 0.913], [-4.557, 4.504, 0.913], [-1.519, 1.308, 1.02], [-10.634, 1.308, 1.02], [-7.596, 1.308, 1.02], [-4.557, 1.308, 1.02], [0.0, 0.099, 1.087], [-9.115, 0.099, 1.087], [-6.076, 0.099, 1.087], [-3.038, 0.099, 1.087], [-1.519, 2.918, 1.897], [-10.634, 2.918, 1.897], [-7.596, 2.918, 1.897], [-4.557, 2.918, 1.897], [0.0, 2.961, 2.931], [-9.115, 2.961, 2.931], [-6.076, 2.961, 2.931], [-3.038, 2.961, 2.931], [0.0, 5.772, 3.02], [-9.115, 5.772, 3.02], [-6.076, 5.772, 3.02], [-3.038, 5.772, 3.02], [-10.634, 0.006, 4.054], [-7.596, 0.006, 4.054], [-4.557, 0.006, 4.054], [-1.519, 0.006, 4.054], [0.0, 2.826, 4.864], [-9.115, 2.826, 4.864], [-6.076, 2.826, 4.864], [-3.038, 2.826, 4.864], [-10.634, 1.616, 4.931], [-7.596, 1.616, 4.931], [-4.557, 1.616, 4.931], [-1.519, 1.616, 4.931], [-10.617, 4.227, 5.054], [-7.609, 4.228, 5.056], [-4.574, 4.226, 5.038], [-1.505, 4.226, 5.038], [-3.042, 3.065, 6.848], [-6.087, 3.044, 6.884], [-12.134, 3.04, 6.884], [-9.108, 3.018, 6.93], [-3.044, 5.65, 6.921], [-12.133, 5.64, 6.992], [-6.087, 5.641, 7.004], [-1.514, 4.452, 7.028], [-4.56, 4.447, 7.037], [-9.106, 5.647, 7.041], [-10.617, 4.431, 7.061], [-7.602, 4.43, 7.065], [-3.038, 1.457, 7.754], [-6.112, 1.457, 7.846], [-12.103, 1.45, 7.85], [-9.118, 1.439, 7.954], [-1.528, 1.49, 8.813], [-4.545, 1.512, 8.831], [-1.555, 4.348, 8.971], [-7.567, 1.438, 8.988], [-10.652, 1.416, 9.0], [-4.531, 4.352, 9.004], [-10.635, 4.3, 9.029], [-7.566, 4.3, 9.049], [-0.036, 4.43, 9.985], [-6.036, 4.498, 10.025], [-9.11, 4.179, 10.063], [-3.029, 4.355, 10.086], [-1.562, 1.469, 10.679], [-4.449, 1.467, 10.694], [-7.695, 1.258, 10.93], [-9.11, 2.583, 10.956], [-10.584, 1.253, 10.983], [-0.126, 0.184, 10.999], [-5.96, 0.279, 11.008], [-3.024, 2.723, 11.007], [-0.141, 2.866, 11.042], [-3.026, 0.157, 11.072], [-9.097, 5.744, 11.103], [-5.895, 3.011, 11.226], [-6.374, 2.903, 12.827], [-7.33, 1.574, 12.868], [-10.802, 1.419, 12.886], [-11.83, 2.942, 12.866], [-7.098, 4.213, 13.405], [-11.029, 4.331, 13.654], [-9.108, 5.696, 13.786], [-5.12, 2.578, 13.818], [-5.306, 0.061, 13.898], [-0.731, 0.09, 13.915], [-1.033, 2.543, 14.042], [-3.068, 0.052, 14.967], [-3.06, 2.924, 15.175], [-7.07, 3.045, 15.701], [-11.288, 3.051, 15.733], [-3.075, 0.075, 16.688], [-7.116, 0.151, 16.877], [-11.186, 0.162, 16.981], [-9.148, 4.657, 17.434], [-5.05, 4.618, 17.429], [-1.115, 4.639, 17.491], [-9.147, 1.741, 18.859], [-1.103, 1.723, 18.814], [-5.042, 1.714, 18.785], [-11.204, 4.803, 20.01], [-3.08, 4.738, 20.126], [-7.093, 4.8, 19.981], [-11.185, 1.909, 21.434], [-3.074, 1.853, 21.427], [-7.111, 1.904, 21.401], [-9.147, 0.62, 21.99], [-1.034, 0.584, 21.998], [-5.114, 0.576, 21.984], [-9.15, 3.544, 23.315], [-1.0, 3.498, 23.418], [-5.142, 3.483, 23.409], [-11.107, 0.786, 24.678], [-3.062, 0.699, 24.567], [-7.196, 0.748, 24.645]]}}], "notes_on_the_results": {"notes": ["in cell 1 one or more of the contact's atoms have at least four O neighbours, as in their oxide, which the mixed layer's thickness can miss; the barrier is that of this reacted interface", "in cell 1 the two interfaces together hold much more O than the semiconductor's formula gives, as the search could add and remove atoms; a real contact with less O to draw on could have another barrier", "at electron barriers under 0.31 eV the Fermi level is inside r²SCAN's own conduction band, whose electrons may hold the barrier up", "in its cell the two crystals have mixed, so the interface isn't abrupt: the barrier there is that of the mixed layer found, and not of the contact's own crystal and face, and the interface energy includes the heat of that reaction, as far as this thin cell and short search let it go", "the search could add or remove atoms at the chemical potentials given, as if from a reservoir, and the interface energy includes what that gained; had the two crystals been their only source, with pure elements left over, the same cells would give −1.02 J/m², or less if those elements reacted in turn", "the valence edge is the highest level on the k-mesh, without spin–orbit coupling, so the gap and the hole barrier may be a little over this method's converged values"]}, "run_times": ["structure search with the learned potential PET-MAD, 6 runs (210 to 229 atoms): 654 to 1,050 s each on 16 vCPUs (AMD EPYC, Intel Xeon).", "r²SCAN relaxation (223 atoms): 371 s on 16 vCPUs (AMD EPYC).", "r²SCAN single point (223 atoms): 1,334 s on 16 vCPUs (AMD EPYC)."]}